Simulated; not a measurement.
{"formula": "ZnSc2O4", "space_group": "Fd-3m", "property": "surface energy and band edges", "of": {"face": "(1 0 0)", "termination": "half a plane of Zn, with Sc2O4 at 1.09 Å beneath it as cut"}, "method": {"name": "r²SCAN on a slab, with HSE06 for the band edges that are marked so", "program": "dft", "known_error": "In our tests on ten faces, ionisation energies were on average 0.4 eV off in HSE06 and 0.8 in r²SCAN, and up to 1.1 and 1.7 too low (MgO), and seven faces' affinities 0.3 and 0.4 eV off on average, and up to 0.9 and 1.2; the surface energy is untested."}, "notes": ["The band edges are the crystal's own, and leave out the face's states in the gap.", "The cut leaves half of one plane on each side, and a face that ends in a whole plane can have very different values.", "The cut breaks 10.5 Sc–O (2.11 Å) and 5.3 Zn–O (2.02 Å) bonds per nm², for the two new faces together.", "The slab is bare and stoichiometric. A learned potential (PET-OMat) chose its cut and starting positions, from which r²SCAN relaxed it, with its middle held. A reconstruction may have been missed.", "The remaining notes are on the crystal's structure and ground state.", "The gap in r²SCAN is typically 20 to 30% too narrow, by our tests."], "values": {"surface_energy_J_per_m2": 1.26, "ionisation_energy_eV": 5.93, "electron_affinity_eV": 2.26, "ionisation_energy_hse06_eV": 6.62, "electron_affinity_hse06_eV": 1.73, "gap_at_face_eV": 3.46, "filled_surface_states_above_valence_top_eV": 0.21, "tensile_surface_stress_averaged_over_directions_N_per_m": -0.9, "outer_atoms_move_out_from_slab_middle_A": {"Zn": -0.85}}, "structure": {"origin_choice": 2, "cell": {"a": 8.727}, "sites": [["Zn", "8a", 0.125, 0.125, 0.125], ["Sc", "16d", 0.5, 0.5, 0.5], ["O", "32e", 0.2587, 0.2587, 0.2587]], "relaxed_in": "r²SCAN", "starting_structure": "a calculated one from the Open Quantum Materials Database", "slab": {"atoms": 140, "thickness_A": 21.8, "surface_cell": {"a": 8.73, "b": 8.73, "gamma": 90.0}}}, "ground_state": {"method": "r²SCAN", "program": "dft", "energy_above_hull_meV_per_atom": 41, "magnetic_order": "none"}, "run_times": {"this_property": ["The learned potential PET-OMat, first guess at the structure, which DFT may not use (14 atoms): 18 s on 4 vCPUs (AMD EPYC).", "The learned potential PET-OMat, screening and relaxations of candidate slabs, 3 runs (at most 128 atoms): from 3.1 min (1 face) to 7.8 min (8 faces) on 16 vCPUs (AMD EPYC), summing to 18 min.", "r²SCAN relaxation in a fixed cell, 2 runs (84 atoms, cell with vacuum): 2.1 min (4 k-points, 5 steps) and 2.2 min (6 k-points, 6 steps) on 4 vCPUs (Intel Xeon 6975P-C).", "r²SCAN single point, 5 runs: from 8 s (14 atoms, 80 k-points) to 78 s (84 atoms, 8 k-points, cell with vacuum) on 4 vCPUs (AMD EPYC), summing to 2.8 min.", "r²SCAN relaxation in a fixed cell, 4 runs (cell with vacuum): from 39 s (112 atoms, 6 k-points, 4 steps) to 2.4 min (168 atoms, 4 k-points, 9 steps) on 16 vCPUs (AMD EPYC), summing to 5.1 min.", "r²SCAN single point, 8 runs (cell with vacuum): from 20 s (84 atoms, 4 k-points) to 3.8 min (84 atoms, 54 k-points) on 16 vCPUs (AMD EPYC), summing to 8.3 min.", "r²SCAN single point, 2 runs: 21 s (28 atoms, 40 k-points) and 2.2 min (14 atoms, 1,350 k-points) on 4 vCPUs (AMD EPYC).", "r²SCAN single point with band energies, 3 runs (cell with vacuum): from 87 s (112 atoms, 8 k-points, bands at 14 k-points) to 3.3 min (168 atoms, 4 k-points, bands at 14 k-points) on 16 vCPUs (AMD EPYC), summing to 6.7 min.", "r²SCAN single point with band energies, 2 runs (14 atoms, bands at 1 k-point): 4 s (3×3×3 k-mesh) and 5 s (4×4×4 k-mesh) on 4 vCPUs (AMD EPYC).", "HSE06 single point, 3 runs: from 6 s (14 atoms, 3×3×3 k-mesh) to 2.4 min (84 atoms, 4 k-points, cell with vacuum) on 16 vCPUs (AMD EPYC), summing to 4.3 min.", "Together these used 12 vCPU-hours.", "These runs were for 4 cuts of its faces together."]}}